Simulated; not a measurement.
{"property": "segregation of a dopant, solute or vacancy to a planar fault", "host": "Ag", "host_structure": "fcc", "fault": "intrinsic stacking fault on (1 1 1)", "guest": "Re on a site of Ag", "series": ["Guests on sites of Ag at the intrinsic stacking fault on (1 1 1) in fcc Ag"], "definition": "A segregation energy is that of the cell with the guest at a site, less that with it at the reference, 13.0 Å from the fault's middle. A negative one means that the fault binds the guest.", "method": "r²SCAN, with plane waves and PAW, in a fixed periodic cell of 132 sites, in which the faults lie 26 Å apart and the guest 10.1 Å from its images. The learned potential PET-MAD, which knows no charge, relaxed 15 starts, with the guest or its neighbours pushed off each site. r²SCAN relaxed every atom, from each ideal site, keeping each start's symmetry. The plane waves faded out smoothly about a cutoff of 420 eV, with Gaussian smearing of 0.2 eV, and energies are taken to zero width. It was relaxed on 4×4×1 k-points, and its energy is on 6×6×2. The DFT code's search for lower electronic states ran on each final structure, on the coarser mesh, and included magnetic ones. PBEsol and RPBE repeated the main sites as single points on r²SCAN's structures, at 330 and 330 eV. The structures were scaled by 0.988 for PBEsol and 1.026 for RPBE, which brings the pure host to that functional's own volume. There is no spin–orbit coupling, and no vibration or temperature. Neighbours are listed out to 3.54 Å, or to 1.22 times the nearest one's distance if that is more.", "known_errors": "No segregation energy has been checked directly. The changes that they imply in an intrinsic fault's energy missed their check against four measured alloys of Cu and Ag, with 5 to 10% of solute: all fell, as measured, but the median error was 75% (8 mJ/m²), and the three of Cu fell too far. Wider or longer cells, or denser k-meshes, moved the energies of ten substitutional solutes in nonmagnetic elemental metals by 0.005 eV (5%) on average, and at most by 0.02. Larger cells weren't tried in compounds. A search with three times the starts and no symmetry changed one of 13 cases drawn at random, none of them an interstitial, by over 0.01 eV. That was Ni in TiN, by 0.06, which can leave its site in several directions. A metal's expansion is an estimate, corrected by the finer mesh's stress and a guessed stiffness, and can differ by 0.05 Å from its relaxed structure's.", "doubts": ["Some of these results are doubtful; see the notes after them."], "segregation_energy_on_the_site_nearest_the_fault's_middle_eV": {"r2SCAN": 0.065, "PBEsol": 0.095, "RPBE": 0.052}, "agreement": "The methods agree on the sign. They span 0.043, or 61% of their mean size.", "lowest_site_near_the_fault": {"height_ang": -5.93, "segregation_energy_eV": {"r2SCAN": 0.004, "PBEsol": 0.0, "RPBE": 0.003}}, "sites": [{"height_ang": -1.19, "segregation_energy_eV": {"r2SCAN": 0.065, "PBEsol": 0.095, "RPBE": 0.052}, "r2SCAN": {"without_the_guest": {"stacking": "hexagonal", "neighbours_ang": "9 Ag at 2.904, 3 Ag at 2.910", "bader_charge_e": 0.0}, "neighbours_ang": "9 Ag at 2.880, 3 Ag at 2.891", "move_off_the_site_ang": 0.0, "bader_charge_e": 0.2, "moment_muB": 2.31, "segregation_on_the_coarser_mesh_eV": 0.066}}, {"height_ang": -3.56, "segregation_energy_eV": {"r2SCAN": 0.014, "PBEsol": 0.029, "RPBE": 0.013}, "r2SCAN": {"without_the_guest": {"stacking": "cubic", "neighbours_ang": "12 Ag at 2.904", "bader_charge_e": 0.0}, "neighbours_ang": "9 Ag at 2.879, 3 Ag at 2.881", "move_off_the_site_ang": 0.0, "bader_charge_e": 0.2, "moment_muB": 2.21, "segregation_on_the_coarser_mesh_eV": 0.015}}, {"height_ang": -5.93, "segregation_energy_eV": {"r2SCAN": 0.004, "PBEsol": 0.0, "RPBE": 0.003}, "r2SCAN": {"without_the_guest": {"stacking": "cubic", "neighbours_ang": "12 Ag at 2.903", "bader_charge_e": 0.0}, "neighbours_ang": "6 Ag at 2.876, 6 Ag at 2.881", "move_off_the_site_ang": 0.0, "bader_charge_e": 0.2, "moment_muB": 2.18, "segregation_on_the_coarser_mesh_eV": 0.006}}, {"height_ang": -10.67, "segregation_energy_eV": {"r2SCAN": 0.001}, "r2SCAN": {"without_the_guest": {"stacking": "cubic", "neighbours_ang": "12 Ag at 2.903", "bader_charge_e": 0.0}, "neighbours_ang": "6 Ag at 2.876, 6 Ag at 2.881", "move_off_the_site_ang": 0.0, "bader_charge_e": 0.2, "moment_muB": 2.18, "segregation_on_the_coarser_mesh_eV": 0.0}}, {"height_ang": 13.04, "role": "the reference", "stands_at_eV": 0.0, "r2SCAN": {"without_the_guest": {"stacking": "cubic", "neighbours_ang": "12 Ag at 2.903", "bader_charge_e": 0.0}, "neighbours_ang": "6 Ag at 2.876, 6 Ag at 2.881", "move_off_the_site_ang": 0.0, "bader_charge_e": 0.2, "moment_muB": 2.18}}], "change_in_the_fault's_energy_for_each_percent_of_those_sites_mJ_per_m2": {"about": "It's an estimate for dilute guests spread at random, with no segregation. One part sums the energies on the 6 atomic planes of Ag nearest the fault, and is uncertain by about 0.7, from the reference alone. The other is from the fault's own stress, as each per cent changes the lattice by −0.036%, taken as alike along all axes.", "r2SCAN": 3.6, "its_parts": {"from_the_sites": 3.7, "from_the_lattice": -0.1}}, "relaxation_volume_at_the_reference_from_the_cell's_pressure_r2SCAN_ang3": -1.9, "clean_fault_r2SCAN": {"energy_mJ_per_m2": 18.7, "expansion_along_the_normal_ang": 0.02, "volume_for_each_site_ang3": 17.3}, "perfect_crystal_r2SCAN": {"space_group": "Fm-3m (225)", "unstrained_cell_to_which_the_indices_refer": {"a_ang": 4.105, "b_ang": 4.105, "c_ang": 4.105, "alpha": 90.0, "beta": 90.0, "gamma": 90.0}, "bulk_modulus_at_fixed_shape_and_sites_GPa": 103}, "structures_r2SCAN": {"about": "The atoms are those nearest the guest, in Å from it, with z along the fault's normal.", "cell_ang": [[8.708, -5.028, 0.0], [0.0, 10.055, 0.0], [0.0, 0.0, 26.087]], "at_a_height_of_-1.19_ang": ["Re 0.000 0.000 0.000", "Ag 1.440 2.493 0.004", "Ag 2.879 0.001 0.004", "Ag -1.439 -2.494 0.004", "Ag 1.439 -2.494 0.004", "Ag -2.879 0.001 0.004", "Ag -1.440 2.493 0.004", "Ag 1.439 0.831 -2.357", "Ag 0.000 -1.661 -2.357", "Ag -1.439 0.831 -2.357", "Ag 1.435 0.829 2.369", "Ag 0.000 -1.657 2.369", "Ag -1.435 0.829 2.369", "Ag -2.911 -1.680 -2.372", "Ag 2.911 -1.680 -2.372", "Ag 0.000 3.361 -2.372", "Ag -2.911 -1.681 2.385", "Ag 2.911 -1.681 2.385", "Ag 0.000 3.361 2.385", "Ag 0.000 0.000 4.758", "Ag 2.899 3.351 -2.367", "Ag 4.352 0.836 -2.367", "Ag -1.452 -4.186 -2.367", "Ag 1.452 -4.186 -2.367", "Ag -4.352 0.836 -2.367", "Ag -2.899 3.351 -2.367", "Ag -4.351 -2.512 0.004", "Ag 0.000 5.024 0.004", "Ag 4.351 -2.512 0.004", "Ag -1.453 -0.839 -4.737"], "at_the_reference": ["Re 0.000 0.000 0.000", "Ag 1.439 0.831 -2.348", "Ag -1.439 -0.831 2.348", "Ag 1.439 -0.831 2.348", "Ag 0.000 -1.662 -2.348", "Ag 0.000 1.662 2.348", "Ag -1.439 0.831 -2.348", "Ag 1.440 2.495 0.000", "Ag 2.881 0.000 0.000", "Ag -1.440 -2.495 0.000", "Ag 1.440 -2.495 0.000", "Ag -2.881 0.000 0.000", "Ag -1.440 2.495 0.000", "Ag 2.915 1.683 2.375", "Ag -2.915 -1.683 -2.375", "Ag 0.000 -3.366 2.375", "Ag 2.915 -1.683 -2.375", "Ag -2.915 1.683 2.375", "Ag 0.000 3.366 -2.375", "Ag 1.452 0.839 4.731", "Ag -1.452 -0.839 -4.731", "Ag 0.000 -1.677 4.731", "Ag 1.452 -0.839 -4.731", "Ag -1.452 0.839 4.731", "Ag 0.000 1.677 -4.731", "Ag -4.351 -0.833 2.366", "Ag 2.897 3.352 -2.366", "Ag -2.897 -3.352 2.366", "Ag 4.351 0.833 -2.366", "Ag -1.454 -4.185 -2.366"]}, "notes_on_the_results": {"doubts": ["In PBEsol the largest moments at the main sites are 0, 0, 0 and 0 μB, unlike r²SCAN's, so its energies are of another magnetic state."]}, "run_times": ["r²SCAN relaxation of the perfect crystal, in the DFT code (1 atoms): 11 s on 8 vCPUs (AMD EPYC).", "r²SCAN relaxation of a fault, with single points of it and of the perfect crystal, in the DFT code (11 atoms): 228 s on 16 vCPUs (AMD EPYC).", "a search of a guest's sites and forms on the learned potential PET-MAD (132 atoms): 65 s on 16 vCPUs (AMD EPYC).", "r²SCAN runs of the wide cell without a guest, in the DFT code, 2 runs (132 atoms): 133 to 190 s each on 16 vCPUs (AMD EPYC, Intel Xeon).", "r²SCAN relaxation and single point of a guest at one site, in the DFT code, 5 runs (132 atoms): 2,688 to 6,145 s each on 16 vCPUs (AMD EPYC, Intel Xeon).", "PBEsol search for the perfect crystal's volume, in the DFT code (1 atoms): 5 s on 8 vCPUs (AMD EPYC).", "PBEsol single points on r²SCAN's structures, in the DFT code, 4 runs (132 atoms): 736 to 1,995 s each on 16 vCPUs (AMD EPYC, Intel Xeon).", "RPBE search for the perfect crystal's volume, in the DFT code (1 atoms): 6 s on 8 vCPUs (AMD EPYC).", "RPBE single points on r²SCAN's structures, in the DFT code, 4 runs (132 atoms): 490 to 2,297 s each on 16 vCPUs (AMD EPYC 9755, Intel Xeon)."]}